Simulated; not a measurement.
{"formula": "Ti5Si4", "space_group": "Pnma", "property": "vacancy", "of": {"defect": "Si vacancy", "site": ["Si", "4c", 0.0397, 0.25, 0.3926], "charge": 0}, "method": {"name": "r²SCAN supercell, relaxed in a fixed cell", "program": "dft", "known_error": "In 25 pure metals the vacancy's energy was 0.3 eV from the measured one on average and up to 1.1 eV off; no alloy or metallic compound was checked, and of magnetic compounds only two oxides, whose O vacancies were 0.3 and 0.9 eV too high."}, "notes": ["It is in a supercell of 72 atoms that repeats every 9.3 Å.", "In the compound the chemical potential of Si is at most its element's, and wherever it is lower, the vacancy costs less by as much.", "An element's sites are numbered in the order in which the structure lists them."], "values": {"formation_energy_with_its_atom_put_in_its_element_eV": 3.02, "the_same_with_no_atom_moved_eV": 3.42, "element_as": "Si (space group Fd-3m)", "change_of_net_moment_muB": 0.0}, "structure": {"cell": {"a": 6.488, "b": 12.638, "c": 6.62}, "sites": [["Ti", "4c", 0.1643, 0.25, 0.0039], ["Ti", "8d", 0.0019, 0.0958, 0.6768], ["Ti", "8d", 0.1594, 0.6261, 0.8271], ["Si", "4c", 0.0397, 0.25, 0.3926], ["Si", "4c", 0.2997, 0.25, 0.6426], ["Si", "8d", 0.1743, 0.0381, 0.0339]], "relaxed_in": "r²SCAN", "starting_structure": "a calculated one from the Materials Cloud three-dimensional crystals database, as copied in the data set Massive Atomic Diversity"}, "ground_state": {"method": "r²SCAN", "program": "dft", "energy_above_hull_meV_per_atom": 0, "magnetic_order": "none"}, "notes_on_the_results": {"notes": ["Of the sites that DFT relaxed, the cheapest is Si1.", "Relaxing moves the nearest atoms: 1 Si by 0.12 Å inwards; 8 Ti by between 0.16 Å inwards and 0.13 Å outwards.", "A learned potential (PET-OMat) gave DFT its first guesses, and found no other low minimum by pushing the atoms around this vacancy. Also relaxed: Si3, 0.02 eV higher (its largest move is Ti's 0.29 Å); Si2, 0.35 eV higher (its largest move is Si's 0.17 Å). Part of that comparison is only on the relaxation's coarser k-points."]}, "run_times": {"this_property": ["The learned potential PET-OMat, relaxations of a supercell with a vacancy (71 atoms, 3 defect positions): 83 s on 16 vCPUs (AMD EPYC).", "r²SCAN relaxation in a fixed cell, 4 runs (16 k-points): from 51 s (71 atoms, 5 steps) to 72 s (72 atoms, 5 steps) on 16 vCPUs (AMD EPYC), summing to 4.3 min.", "r²SCAN single point, 12 runs: from 34 s (36 atoms, 300 k-points) to 5.0 min (71 atoms, 150 k-points) on 16 vCPUs (AMD EPYC), summing to 26 min.", "r²SCAN single point (36 atoms, 32 k-points): 48 s on 4 vCPUs (Intel Xeon Platinum 8488C).", "Together these used 8.4 vCPU-hours.", "Its runs, timed or not, include those on the perfect crystal, but not any shared ones behind its element's energy."]}}